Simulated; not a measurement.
{"material": "amorphous Tb₀.₇Hf₀.₃O₁N₀.₄₃ on 4H-SiC", "family": "amorphous insulators on GaN and silicon carbide", "design": {"channel": "4H-SiC", "host": "Tb", "guest": "Hf", "share": 0.3, "nitrogen": 0.3}, "what": "one cell of amorphous Tb₀.₇Hf₀.₃O₁N₀.₄₃", "formula": "Hf12Tb28N18O39", "method": "Quenched from the melt with the learned potential PET-MAD, which also gave the vibrations, and relaxed with its cell in r²SCAN (our DFT code). The gap with vibrations is from one snapshot, so its difference from the gap at rest is noisy. A gap is at Γ. It passes over one filled level for every 20 anions, and up to as many empty ones that are spread over fewer than ten atoms. The optical permittivity is from r²SCAN in VASP.", "check_against_measurements": {"summary": "Barriers for holes were compared with 18 photoemission values from three groups, mostly of simple oxides on GaN. A change of insulator within one group's values was 0.63 eV off, against 1.03 eV for predicting no change, but among the metal oxides alone it was hardly better than predicting no change. Barriers for electrons failed the same check (1.6 eV off, no better than no change), and oxynitrides, the interface's own dipole and the other properties are unchecked.", "properties": {"barrier for holes": {"bar": "missed, with an error in a change of 0.63 eV, where 0.5 was allowed and predicting no change gives 1.03", "least_change_taken_as_resolved": "0.65 eV"}}, "failed": {"barrier for electrons": "an error in a change of 1.63 eV, against a bar of 0.50 and 1.60 for predicting no change"}}, "known_limit": "Against 12 measured cases on GaN and SiC, ten of this method's conduction edges were within about 0.8 eV, as often high as low. MgO's was about 3 eV too low, and that of an oxide of Al and Ti 1.5 eV too high. So a change in the barrier for electrons between insulators was no better than predicting none. Where our DFT code holds a lanthanide's 4f shell in the core, it uses pslibrary's PAW files with an added f projector. That projector was set by agreement with VASP, so a repeat in VASP isn't wholly independent.", "caveats": ["The learned potential treated Tb as Y. DFT has Tb with its 4f shell in the core, so the edges leave out any 4f levels.", "By our own rule, a cell is partly crystallised if its cations' strongest Bragg peak is over half a perfect crystal's. Glassy ones have 0.15 to 0.4 of it, and some lie between.", "The hybrid's gaps of these glasses can miss those of real films by about 2 eV either way. Silica's is 9.9 eV against a measured 8.9 (Afanas'ev and Stesmans, 2000), and MgO's barriers on GaN are 2.3 eV for holes and 0.1 for electrons, against a measured 1.2 and 2.8 (Supardan and colleagues, 2019)."], "quench_ps": 13.8, "partly_crystallised": false, "density_g_cm3": 8.3, "optical_permittivity_zz": 4.723, "gap_ev": {"r2scan": 2.778, "hse06": 3.477, "dielectric_dependent_pbe0": 3.918, "dielectric_dependent_pbe0_with_vibrations": 3.802}, "cations": {"Hf": {"anions_around": 5.333, "median_bond_angstrom": 2.112}, "Tb": {"anions_around": 5.821, "median_bond_angstrom": 2.314}}, "largest_force_left_ev_angstrom": 0.025, "structure_from_learned_potential": {"lattice_angstrom": [[11.438, 0.0, 0.0], [0.0, 11.438, 0.0], [0.0, 0.0, 11.438]], "sites_fractional": [["Hf", 0.3802, 0.6052, 0.7991], ["O", 0.2021, 0.5441, 0.5026], ["Hf", 0.0102, 0.9141, 0.8775], ["O", 0.5396, 0.6683, 0.852], ["O", 0.2557, 0.2389, 0.3419], ["O", 0.9338, 0.3847, 0.7875], ["Hf", 0.5194, 0.1077, 0.5921], ["Hf", 0.4862, 0.4009, 0.6414], ["Tb", 0.3729, 0.5182, 0.131], ["Tb", 0.8388, 0.0253, 0.6515], ["Tb", 0.012, 0.8999, 0.4277], ["Tb", 0.333, 0.9099, 0.8328], ["Tb", 0.6349, 0.8752, 0.4941], ["O", 0.8528, 0.2113, 0.6629], ["O", 0.0264, 0.0472, 0.7545], ["O", 0.9423, 0.4946, 0.4217], ["Tb", 0.8964, 0.4036, 0.2552], ["O", 0.0254, 0.8188, 0.6114], ["Hf", 0.8684, 0.4654, 0.9448], ["O", 0.2944, 0.3621, 0.0443], ["O", 0.4944, 0.8217, 0.1695], ["N", 0.4932, 0.9161, 0.9485], ["O", 0.3305, 0.4294, 0.7772], ["O", 0.8397, 0.521, 0.1082], ["Tb", 0.904, 0.7086, 0.7303], ["N", 0.4303, 0.4169, 0.476], ["Tb", 0.8097, 0.8974, 0.1545], ["Tb", 0.8233, 0.6478, 0.4168], ["O", 0.8469, 0.8848, 0.79], ["Tb", 0.6987, 0.2738, 0.7746], ["O", 0.3062, 0.0845, 0.7765], ["N", 0.7296, 0.8011, 0.3132], ["O", 0.2211, 0.762, 0.4478], ["N", 0.1792, 0.9013, 0.9455], ["O", 0.3404, 0.1917, 0.559], ["Tb", 0.2508, 0.3538, 0.4865], ["O", 0.5066, 0.2442, 0.742], ["O", 0.0395, 0.5816, 0.6705], ["N", 0.2663, 0.7266, 0.7417], ["Tb", 0.3376, 0.8209, 0.2933], ["Tb", 0.7589, 0.1319, 0.3443], ["O", 0.176, 0.7869, 0.1762], ["Tb", 0.3534, 0.2427, 0.8754], ["N", 0.1527, 0.0449, 0.4609], ["Hf", 0.1094, 0.3413, 0.0555], ["N", 0.7805, 0.126, 0.8895], ["N", 0.3538, 0.0225, 0.2339], ["Hf", 0.7687, 0.2091, 0.0528], ["O", 0.3195, 0.613, 0.2814], ["N", 0.7359, 0.2909, 0.2217], ["Tb", 0.1588, 0.707, 0.9945], ["N", 0.6817, 0.5411, 0.3211], ["O", 0.3374, 0.6354, 0.9793], ["N", 0.681, 0.047, 0.142], ["O", 0.096, 0.4331, 0.214], ["N", 0.6634, 0.4177, 0.6341], ["N", 0.4488, 0.975, 0.493], ["Tb", 0.1223, 0.4405, 0.7772], ["N", 0.6426, 0.0007, 0.6723], ["O", 0.8296, 0.9771, 0.4704], ["O", 0.1072, 0.307, 0.6173], ["N", 0.4706, 0.5801, 0.6498], ["Tb", 0.9207, 0.3615, 0.5703], ["N", 0.7149, 0.3605, 0.9581], ["Tb", 0.9612, 0.2054, 0.8488], ["Tb", 0.0727, 0.1664, 0.3187], ["Tb", 0.3499, 0.2287, 0.1744], ["N", 0.6116, 0.1801, 0.458], ["Hf", 0.1549, 0.7009, 0.6046], ["Tb", 0.655, 0.6005, 0.7065], ["O", 0.5461, 0.607, 0.1119], ["Hf", 0.5037, 0.0038, 0.1097], ["O", 0.073, 0.4981, 0.9603], ["Hf", 0.5482, 0.7541, 0.0033], ["O", 0.7092, 0.8091, 0.0124], ["Hf", 0.6007, 0.6938, 0.2715], ["Tb", 0.5913, 0.3644, 0.3786], ["O", 0.9574, 0.9604, 0.0317], ["Tb", 0.1716, 0.1213, 0.6471], ["N", 0.9375, 0.2859, 0.0409], ["O", 0.1486, 0.2706, 0.8791], ["O", 0.8002, 0.5858, 0.8348], ["O", 0.9843, 0.0051, 0.2622], ["O", 0.9218, 0.2513, 0.3971], ["O", 0.7501, 0.7182, 0.586], ["Tb", 0.6556, 0.4498, 0.1264], ["O", 0.501, 0.7454, 0.4048], ["O", 0.9843, 0.7288, 0.3536], ["O", 0.0097, 0.7399, 0.8843], ["Tb", 0.1228, 0.6068, 0.329], ["Tb", 0.1369, 0.9763, 0.1209], ["Hf", 0.3244, 0.0754, 0.4143], ["O", 0.4822, 0.3767, 0.2073], ["Tb", 0.3893, 0.6072, 0.475], ["O", 0.4415, 0.1516, 0.0256], ["O", 0.155, 0.178, 0.1343], ["Tb", 0.6826, 0.9613, 0.8685]]}, "structure_after_r2scan": {"lattice_angstrom": [[11.162, -0.262, -0.012], [-0.262, 11.719, 0.189], [-0.012, 0.189, 11.431]], "sites_fractional": [["Hf", 0.3739, 0.5973, 0.803], ["O", 0.1932, 0.5354, 0.4838], ["Hf", 0.0144, 0.9138, 0.8713], ["O", 0.528, 0.7082, 0.8357], ["O", 0.2553, 0.2253, 0.3348], ["O", 0.9273, 0.3804, 0.795], ["Hf", 0.5167, 0.1111, 0.5922], ["Hf", 0.486, 0.4063, 0.6458], ["Tb", 0.3692, 0.5186, 0.137], ["Tb", 0.8338, 0.037, 0.6493], ["Tb", 0.9872, 0.8938, 0.4312], ["Tb", 0.3442, 0.9146, 0.8199], ["Tb", 0.6345, 0.8758, 0.5029], ["O", 0.8539, 0.218, 0.6656], ["O", 0.0216, 0.0527, 0.7554], ["O", 0.9377, 0.484, 0.4043], ["Tb", 0.9102, 0.3885, 0.2456], ["O", 0.0378, 0.8179, 0.6249], ["Hf", 0.8728, 0.4656, 0.9454], ["O", 0.3074, 0.3611, 0.0392], ["O", 0.497, 0.8269, 0.1723], ["N", 0.486, 0.9245, 0.9527], ["O", 0.3426, 0.4234, 0.7882], ["O", 0.8526, 0.519, 0.1102], ["Tb", 0.9037, 0.7135, 0.7345], ["N", 0.4254, 0.4173, 0.4832], ["Tb", 0.8168, 0.9107, 0.1517], ["Tb", 0.8231, 0.632, 0.433], ["O", 0.844, 0.8889, 0.7861], ["Tb", 0.7032, 0.2854, 0.7757], ["O", 0.3045, 0.0858, 0.7753], ["N", 0.7662, 0.7922, 0.3134], ["O", 0.2574, 0.7548, 0.4691], ["N", 0.1879, 0.8902, 0.9348], ["O", 0.3382, 0.1836, 0.5489], ["Tb", 0.2433, 0.3517, 0.4677], ["O", 0.5071, 0.2459, 0.7365], ["O", 0.9976, 0.5627, 0.6423], ["N", 0.2186, 0.6521, 0.7462], ["Tb", 0.3458, 0.8204, 0.3019], ["Tb", 0.7462, 0.14, 0.3452], ["O", 0.1688, 0.7735, 0.176], ["Tb", 0.3561, 0.2418, 0.8759], ["N", 0.1411, 0.0353, 0.4623], ["Hf", 0.1188, 0.3387, 0.0482], ["N", 0.7682, 0.1342, 0.8978], ["N", 0.3453, 0.0156, 0.23], ["Hf", 0.7562, 0.2165, 0.0572], ["O", 0.324, 0.619, 0.2819], ["N", 0.727, 0.2995, 0.2251], ["Tb", 0.1559, 0.6989, 0.9872], ["N", 0.6703, 0.5516, 0.3269], ["O", 0.3491, 0.6446, 0.9819], ["N", 0.6812, 0.0523, 0.1577], ["O", 0.1233, 0.4358, 0.2032], ["N", 0.6686, 0.4336, 0.6337], ["N", 0.4505, 0.9784, 0.4889], ["Tb", 0.1238, 0.4505, 0.7691], ["N", 0.6342, 0.9998, 0.6748], ["O", 0.8156, 0.9825, 0.4703], ["O", 0.1114, 0.3121, 0.6165], ["N", 0.4675, 0.5806, 0.6543], ["Tb", 0.9227, 0.3771, 0.5745], ["N", 0.7091, 0.3654, 0.9622], ["Tb", 0.9595, 0.2001, 0.8561], ["Tb", 0.0698, 0.1473, 0.303], ["Tb", 0.3585, 0.23, 0.1713], ["N", 0.6179, 0.1967, 0.4726], ["Hf", 0.1341, 0.6838, 0.5814], ["Tb", 0.6532, 0.6106, 0.7148], ["O", 0.55, 0.6154, 0.1135], ["Hf", 0.5019, 0.0049, 0.1129], ["O", 0.0754, 0.4952, 0.9551], ["Hf", 0.5319, 0.7581, 0.0026], ["O", 0.7008, 0.8169, 0.0189], ["Hf", 0.6163, 0.7042, 0.2675], ["Tb", 0.5913, 0.3747, 0.3848], ["O", 0.9677, 0.9753, 0.017], ["Tb", 0.1668, 0.1264, 0.6417], ["N", 0.9366, 0.2836, 0.052], ["O", 0.149, 0.2785, 0.878], ["O", 0.799, 0.5844, 0.8446], ["O", 0.9935, 0.9794, 0.2518], ["O", 0.9289, 0.2375, 0.3815], ["O", 0.7482, 0.7259, 0.5894], ["Tb", 0.6591, 0.4604, 0.1284], ["O", 0.5145, 0.7509, 0.4019], ["O", 0.0141, 0.7108, 0.4188], ["O", 0.9943, 0.7431, 0.8977], ["Tb", 0.1237, 0.6037, 0.312], ["Tb", 0.153, 0.9657, 0.1144], ["Hf", 0.3165, 0.0686, 0.4132], ["O", 0.4783, 0.3842, 0.2163], ["Tb", 0.3922, 0.6093, 0.4757], ["O", 0.4528, 0.1538, 0.0282], ["O", 0.161, 0.1748, 0.1209], ["Tb", 0.6802, 0.9635, 0.8695]]}, "run_times": ["r²SCAN and HSE06 on the channel's crystal in our DFT code (8 atoms): 8 s on 16 vCPUs (Intel Xeon).", "melt, quench and vibrations of the glass with PET-MAD, 6 runs (97 atoms): 1,606 to 2,038 s each on 4 vCPUs (AMD EPYC).", "r²SCAN relaxation of the glass in our DFT code, 6 runs (97 atoms): 397 to 690 s each on 16 vCPUs (AMD EPYC, Intel Xeon).", "levels of the glass in our DFT code, once with HSE06 and twice with dielectric-dependent PBE0, 6 runs (97 atoms): 275 to 906 s each on 16 vCPUs (AMD EPYC, Intel Xeon).", "melt and quench of the insulator on the channel with PET-MAD, 10 runs (276 atoms): 806 to 1,476 s each on 16 vCPUs (AMD EPYC, Intel Xeon).", "r²SCAN relaxation of the stack in our DFT code, 10 runs (372 atoms): 258 to 613 s each on 16 vCPUs (AMD EPYC, Intel Xeon)."]}